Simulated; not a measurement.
{"formula": "Pb5Zr3Ti2O15", "space_group": "Cm", "property": "infrared spectrum", "method": {"name": "r²SCAN, from the harmonic vibrations at Γ and the Born charges", "program": "dft", "known_error": "In our tests of r²SCAN on 200 measured infrared and Raman lines of 41 crystals, half of the frequencies were within 1.6% and nine in ten within 7%, soft ones worst, but no intensity was compared with a measurement."}, "notes": ["By symmetry, the optical modes are 43A′ + 29A″, seen in both Raman and infrared spectra.", "Only a few kinds of bond are examined in naming a mode's motion, so it may also stretch others.", "The lines are at their harmonic, transverse frequencies. Stability away from Γ wasn't calculated. Intensities are areas, averaged over directions and for a mole of the formula as it's written. A relative one has the largest as 100. Brackets give the direction of the field that is absorbed. Only the main shares of the kinetic energy are given.", "r²SCAN can greatly overstate the polar distortion of a salt of Pb or Bi, and the frequencies and the static permittivity may then be well off.", "The values leave out spin–orbit coupling.", "The remaining notes are on the crystal's structure and ground state.", "In a wide-gap oxide of Ti, V, Nb, Ta, Mo or W, the gap in r²SCAN is typically 0 to 15% below the measured edge of absorption, by our tests.", "With spin–orbit coupling a gap in r²SCAN is usually too narrow, so it needn't be nearer the real one than the gap without."], "caution": "Some of these results are doubtful; see the notes after them.", "structure": {"cell": {"a": 17.286, "b": 5.779, "c": 7.194, "beta": 105.52}, "sites": [["Pb", "2a", 0, 0, 0], ["Pb", "2a", 0.1833, 0, 0.8013], ["Pb", "2a", 0.3999, 0, 0.6043], ["Pb", "2a", 0.5895, 0, 0.4035], ["Pb", "2a", 0.7812, 0, 0.1879], ["Zr", "2a", 0.3885, 0, 0.0543], ["Zr", "2a", 0.7892, 0, 0.6551], ["Zr", "2a", 0.9903, 0, 0.454], ["Ti", "2a", 0.1926, 0, 0.2646], ["Ti", "2a", 0.5919, 0, 0.8634], ["O", "2a", 0.0918, 0, 0.3165], ["O", "2a", 0.2809, 0, 0.1229], ["O", "2a", 0.4908, 0, 0.9157], ["O", "2a", 0.6837, 0, 0.729], ["O", "2a", 0.8813, 0, 0.5072], ["O", "4b", 0.0426, 0.2635, 0.6335], ["O", "4b", 0.1386, 0.2482, 0.021], ["O", "4b", 0.236, 0.2525, 0.4132], ["O", "4b", 0.3436, 0.2383, 0.8215], ["O", "4b", 0.4469, 0.2581, 0.2245]], "relaxed_in": "r²SCAN", "starting_structure": "a calculated one from the Materials Project"}, "values": {"infrared_active_lines": 72, "strongest_line_cm-1": 263, "its_intensity_km_per_mol": 4749, "total_intensity_km_per_mol": 38204, "highest_polar_longitudinal_frequency_cm-1": 804, "lines": [{"frequency_cm-1": 20, "symmetry": "A″ (∥ b)", "relative_intensity": 2, "raman_active": true, "kinetic_energy": "Pb 89%"}, {"frequency_cm-1": 31, "symmetry": "A″ (∥ b)", "relative_intensity": 1, "raman_active": true, "kinetic_energy": "Pb 91%"}, {"frequency_cm-1": 40, "symmetry": "A″ (∥ b)", "relative_intensity": 0, "raman_active": true, "kinetic_energy": "Pb 95%"}, {"frequency_cm-1": 45, "symmetry": "A′ (⊥ b)", "relative_intensity": 7, "raman_active": true, "kinetic_energy": "Pb 89%"}, {"frequency_cm-1": 45, "symmetry": "A″ (∥ b)", "relative_intensity": 0, "raman_active": true, "kinetic_energy": "Pb 92%"}, {"frequency_cm-1": 50, "symmetry": "A′ (⊥ b)", "relative_intensity": 0, "raman_active": true, "kinetic_energy": "Pb 97%"}, {"frequency_cm-1": 57, "symmetry": "A′ (⊥ b)", "relative_intensity": 5, "raman_active": true, "kinetic_energy": "Pb 92%"}, {"frequency_cm-1": 62, "symmetry": "A′ (⊥ b)", "relative_intensity": 0, "raman_active": true, "kinetic_energy": "Pb 94%"}, {"frequency_cm-1": 72, "symmetry": "A″ (∥ b)", "relative_intensity": 59, "raman_active": true, "kinetic_energy": "O 49%, Pb 36%"}, {"frequency_cm-1": 73, "symmetry": "A′ (⊥ b)", "relative_intensity": 6, "raman_active": true, "kinetic_energy": "Pb 84%"}, {"frequency_cm-1": 76, "symmetry": "A′ (⊥ b)", "relative_intensity": 0, "raman_active": true, "kinetic_energy": "Pb 91%"}, {"frequency_cm-1": 81, "symmetry": "A′ (⊥ b)", "relative_intensity": 0, "raman_active": true, "kinetic_energy": "Pb 92%"}, {"frequency_cm-1": 87, "symmetry": "A′ (⊥ b)", "relative_intensity": 25, "raman_active": true, "kinetic_energy": "Pb 62%, O 26%"}, {"frequency_cm-1": 89, "symmetry": "A′ (⊥ b)", "relative_intensity": 9, "raman_active": true, "kinetic_energy": "Pb 83%"}, {"frequency_cm-1": 91, "symmetry": "A″ (∥ b)", "relative_intensity": 1, "raman_active": true, "kinetic_energy": "O 95%"}, {"frequency_cm-1": 111, "symmetry": "A″ (∥ b)", "relative_intensity": 0, "raman_active": true, "kinetic_energy": "O 98%"}, {"frequency_cm-1": 137, "symmetry": "A″ (∥ b)", "relative_intensity": 0, "raman_active": true, "kinetic_energy": "O 78%"}, {"frequency_cm-1": 137, "symmetry": "A″ (∥ b)", "relative_intensity": 3, "raman_active": true, "kinetic_energy": "O 81%"}, {"frequency_cm-1": 142, "symmetry": "A′ (⊥ b)", "relative_intensity": 11, "raman_active": true, "kinetic_energy": "Pb 38%, Zr 31%, O 22%"}, {"frequency_cm-1": 171, "symmetry": "A″ (∥ b)", "relative_intensity": 1, "raman_active": true, "kinetic_energy": "O 83%, Zr 16%"}, {"frequency_cm-1": 175, "symmetry": "A″ (∥ b)", "relative_intensity": 2, "raman_active": true, "kinetic_energy": "O 77%, Zr 19%"}, {"frequency_cm-1": 175, "symmetry": "A′ (⊥ b)", "relative_intensity": 0, "raman_active": true, "kinetic_energy": "O 42%, Zr 42%"}, {"frequency_cm-1": 179, "symmetry": "A′ (⊥ b)", "relative_intensity": 9, "raman_active": true, "kinetic_energy": "O 56%, Zr 29%"}, {"frequency_cm-1": 184, "symmetry": "A′ (⊥ b)", "relative_intensity": 4, "raman_active": true, "kinetic_energy": "Zr 61%, O 28%"}, {"frequency_cm-1": 185, "symmetry": "A″ (∥ b)", "relative_intensity": 33, "raman_active": true, "kinetic_energy": "O 58%, Zr 36%"}, {"frequency_cm-1": 196, "symmetry": "A′ (⊥ b)", "relative_intensity": 13, "raman_active": true, "kinetic_energy": "O 54%, Zr 33%"}, {"frequency_cm-1": 203, "symmetry": "A″ (∥ b)", "relative_intensity": 6, "raman_active": true, "kinetic_energy": "O 77%"}, {"frequency_cm-1": 206, "symmetry": "A″ (∥ b)", "relative_intensity": 3, "raman_active": true, "kinetic_energy": "O 87%"}, {"frequency_cm-1": 209, "symmetry": "A′ (⊥ b)", "relative_intensity": 5, "raman_active": true, "kinetic_energy": "O 68%, Ti 18%"}, {"frequency_cm-1": 211, "symmetry": "A′ (⊥ b)", "relative_intensity": 13, "raman_active": true, "kinetic_energy": "O 71%, Zr 25%"}, {"frequency_cm-1": 214, "symmetry": "A′ (⊥ b)", "relative_intensity": 45, "raman_active": true, "kinetic_energy": "O 48%, Zr 43%"}, {"frequency_cm-1": 225, "symmetry": "A″ (∥ b)", "relative_intensity": 33, "raman_active": true, "kinetic_energy": "O 80%"}, {"frequency_cm-1": 230, "symmetry": "A′ (⊥ b)", "relative_intensity": 38, "raman_active": true, "kinetic_energy": "O 44%, Zr 26%, Ti 24%"}, {"frequency_cm-1": 234, "symmetry": "A″ (∥ b)", "relative_intensity": 0, "raman_active": true, "kinetic_energy": "O 66%, Zr 28%"}, {"frequency_cm-1": 246, "symmetry": "A′ (⊥ b)", "relative_intensity": 10, "raman_active": true, "kinetic_energy": "Zr 40%, O 32%, Ti 26%"}, {"frequency_cm-1": 256, "symmetry": "A″ (∥ b)", "relative_intensity": 14, "raman_active": true, "kinetic_energy": "O 48%, Ti 31%, Zr 19%"}, {"frequency_cm-1": 263, "symmetry": "A′ (⊥ b)", "relative_intensity": 100, "raman_active": true, "kinetic_energy": "O 64%, Zr 24%"}, {"frequency_cm-1": 273, "symmetry": "A″ (∥ b)", "relative_intensity": 14, "raman_active": true, "kinetic_energy": "O 41%, Zr 36%, Ti 21%"}, {"frequency_cm-1": 278, "symmetry": "A′ (⊥ b)", "relative_intensity": 1, "raman_active": true, "kinetic_energy": "O 39%, Zr 31%, Ti 27%"}, {"frequency_cm-1": 279, "symmetry": "A″ (∥ b)", "relative_intensity": 22, "raman_active": true, "kinetic_energy": "O 40%, Ti 29%, Zr 28%"}, {"frequency_cm-1": 284, "symmetry": "A′ (⊥ b)", "relative_intensity": 9, "raman_active": true, "kinetic_energy": "O 55%, Zr 34%"}, {"frequency_cm-1": 288, "symmetry": "A′ (⊥ b)", "relative_intensity": 9, "raman_active": true, "kinetic_energy": "O 76%, Zr 16%"}, {"frequency_cm-1": 289, "symmetry": "A″ (∥ b)", "relative_intensity": 0, "raman_active": true, "kinetic_energy": "O 92%"}, {"frequency_cm-1": 304, "symmetry": "A″ (∥ b)", "relative_intensity": 0, "raman_active": true, "kinetic_energy": "O 94%"}, {"frequency_cm-1": 307, "symmetry": "A′ (⊥ b)", "relative_intensity": 0, "raman_active": true, "kinetic_energy": "O 62%, Ti 19%, Zr 18%"}, {"frequency_cm-1": 308, "symmetry": "A″ (∥ b)", "relative_intensity": 3, "raman_active": true, "kinetic_energy": "O 95%"}, {"frequency_cm-1": 315, "symmetry": "A′ (⊥ b)", "relative_intensity": 1, "raman_active": true, "kinetic_energy": "O 82%"}, {"frequency_cm-1": 322, "symmetry": "A′ (⊥ b)", "relative_intensity": 7, "raman_active": true, "kinetic_energy": "O 64%, Ti 26%"}, {"frequency_cm-1": 333, "symmetry": "A″ (∥ b)", "relative_intensity": 2, "raman_active": true, "kinetic_energy": "O 93%"}, {"frequency_cm-1": 345, "symmetry": "A′ (⊥ b)", "relative_intensity": 2, "raman_active": true, "kinetic_energy": "O 78%, Ti 20%"}, {"frequency_cm-1": 346, "symmetry": "A′ (⊥ b)", "relative_intensity": 12, "raman_active": true, "kinetic_energy": "O 69%, Ti 26%"}, {"frequency_cm-1": 351, "symmetry": "A′ (⊥ b)", "relative_intensity": 8, "raman_active": true, "kinetic_energy": "O 73%, Ti 21%"}, {"frequency_cm-1": 354, "symmetry": "A″ (∥ b)", "relative_intensity": 0, "raman_active": true, "kinetic_energy": "O 94%"}, {"frequency_cm-1": 406, "symmetry": "A′ (⊥ b)", "relative_intensity": 3, "raman_active": true, "kinetic_energy": "O 93%"}, {"frequency_cm-1": 417, "symmetry": "A′ (⊥ b)", "relative_intensity": 2, "raman_active": true, "kinetic_energy": "O 92%"}, {"frequency_cm-1": 432, "symmetry": "A′ (⊥ b)", "relative_intensity": 2, "raman_active": true, "kinetic_energy": "O 83%"}, {"frequency_cm-1": 440, "symmetry": "A′ (⊥ b)", "relative_intensity": 2, "raman_active": true, "kinetic_energy": "O 84%"}, {"frequency_cm-1": 479, "symmetry": "A″ (∥ b)", "relative_intensity": 40, "raman_active": true, "kinetic_energy": "O 92%", "motion": "stretches Ti–O"}, {"frequency_cm-1": 490, "symmetry": "A′ (⊥ b)", "relative_intensity": 69, "raman_active": true, "kinetic_energy": "O 95%", "motion": "stretches Ti–O"}, {"frequency_cm-1": 510, "symmetry": "A″ (∥ b)", "relative_intensity": 0, "raman_active": true, "kinetic_energy": "O 85%", "motion": "stretches Ti–O"}, {"frequency_cm-1": 512, "symmetry": "A′ (⊥ b)", "relative_intensity": 5, "raman_active": true, "kinetic_energy": "O 93%", "motion": "stretches Ti–O"}, {"frequency_cm-1": 533, "symmetry": "A′ (⊥ b)", "relative_intensity": 5, "raman_active": true, "kinetic_energy": "O 84%", "motion": "stretches Ti–O"}, {"frequency_cm-1": 536, "symmetry": "A″ (∥ b)", "relative_intensity": 53, "raman_active": true, "kinetic_energy": "O 91%"}, {"frequency_cm-1": 550, "symmetry": "A′ (⊥ b)", "relative_intensity": 24, "raman_active": true, "kinetic_energy": "O 92%", "motion": "stretches Ti–O"}, {"frequency_cm-1": 562, "symmetry": "A″ (∥ b)", "relative_intensity": 0, "raman_active": true, "kinetic_energy": "O 83%", "motion": "stretches Ti–O"}, {"frequency_cm-1": 565, "symmetry": "A′ (⊥ b)", "relative_intensity": 6, "raman_active": true, "kinetic_energy": "O 87%", "motion": "stretches Ti–O"}, {"frequency_cm-1": 578, "symmetry": "A′ (⊥ b)", "relative_intensity": 33, "raman_active": true, "kinetic_energy": "O 94%"}, {"frequency_cm-1": 583, "symmetry": "A″ (∥ b)", "relative_intensity": 0, "raman_active": true, "kinetic_energy": "O 89%"}, {"frequency_cm-1": 735, "symmetry": "A′ (⊥ b)", "relative_intensity": 0, "raman_active": true, "kinetic_energy": "O 96%", "motion": "stretches Ti–O"}, {"frequency_cm-1": 757, "symmetry": "A′ (⊥ b)", "relative_intensity": 2, "raman_active": true, "kinetic_energy": "O 95%", "motion": "stretches Ti–O"}, {"frequency_cm-1": 778, "symmetry": "A′ (⊥ b)", "relative_intensity": 0, "raman_active": true, "kinetic_energy": "O 96%"}, {"frequency_cm-1": 804, "symmetry": "A′ (⊥ b)", "relative_intensity": 0, "raman_active": true, "kinetic_energy": "O 97%"}]}, "ground_state": {"method": "r²SCAN", "program": "dft", "energy_above_hull_meV_per_atom": 33, "magnetic_order": "none"}, "notes_on_the_results": {"notes": ["The Born charges, as means over directions and each element's atoms, are 3.46 for Pb, 5.97 for Zr, 5.56 for Ti and −3.09 for O. A line's dipole needn't follow from the mean Born charges, since their principal values run from 4.46 to 6.38 for Ti and from −5.02 to −1.86 for O.", "In this method a strain lowers the structure's energy, so it is mechanically unstable, and these values are for it undistorted."]}, "run_times": {"this_property": ["r²SCAN DFPT Γ-point phonons, permittivity and Born charges with their ground state (25 atoms, 36 k-points, further k-points of its own for the field's response): 8.9 min on 4 vCPUs (AMD EPYC).", "r²SCAN DFPT Γ-point phonons with their ground state (25 atoms, 120 k-points): 10 s on one H100 GPU.", "Together these used 36 vCPU-minutes and 10 s of an H100."]}}